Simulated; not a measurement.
{"molecule": "SnS", "what": "The cross section and rate for the ionisation of tin monosulfide by electrons, with its polarisability, in the gas", "formula": "SSn", "about": "Each species is calculated as one molecule in vacuum, in its lowest form found. Molecules are chosen to fill series, and some have never been made.", "series": ["The ions of MS, in the gas"], "method": {"structure": "The lowest form found of the neutral, a singlet, from starts that the learned potential OrbMol-v2 proposed. It was relaxed in ωB97X-D3(BJ), in PySCF.", "cross_section": "The binary-encounter-Bethe (BEB) model of Kim and Rudd (Phys. Rev. A 50, 3954), a formula with no fitted constant, on the binding and kinetic energies of Hartree–Fock orbitals from PySCF 2.15.1. Those are in def2-TZVP. The level with the largest share (95%) of the orbital that ωB97X-D3(BJ)'s ion lacks is moved to ωB97M-V's vertical ionisation energy, as is any that lies above that, and the others keep Hartree–Fock's energies, which are often too deep. The rates depend strongly on those levels, so they're rougher than the peak. It's the total over all the ions that a collision gives, but leaves out excitation followed by autoionisation. Orbitals of like energies are listed together. Atoms beyond Ne have that basis uncontracted, and SBKJC core potentials, after Huo and Kim (Chem. Phys. Lett. 319, 576). Ionisation from those cores is left out.", "on_G₀W₀'s_levels": "The same sum, on ωB97X-D3(BJ)'s orbitals in that basis, with their binding energies from PySCF's G₀W₀ (density-fitted, by analytic continuation), and with no level moved. Each estimates a band of the photoelectron spectrum, without spin–orbit coupling, though beyond about 20 eV a real band often breaks up into satellites. Levels that DFT puts deeper than 40 eV only keep DFT's energies, and are marked so. A level's make-up is Löwdin's, in the free atoms' orbitals.", "dipole_and_polarisability": "ωB97M-V without its VV10 term, in PySCF, with all electrons in x2c-TZVPPall and diffuse functions. The polarisability is the electronic part alone, from the dipole in small static fields."}, "checks_against_measurements": ["On 13 measured peak cross sections of main-group molecules (etchants, CO2 and halides of Si, Ga, Ge and Sn), BEB on Hartree–Fock's levels is off by a mean of 1.54 Å² (20.6%), and it misses the limits that were set beforehand (20% in values, 50% in their differences, and 85% of those with the right sign). Its mean signed error is -9.8%, and its largest is 3.71 Å². Its differences between related molecules are 38% off, and 10 of the 11 that are clearly not zero have the right sign. On those 13, BEB on G₀W₀'s levels is off by 22.7%, and misses the limits too. On 7 more (alcohols, oxides of nitrogen and C2H2), which are too few to judge, the two are off by 12.5% and 20.6%, or 16.1% and 19.5% with a rough value for SiMe4.", "The rates, and the cross sections away from the peak, aren't checked.", "On 240 measured photoelectron bands up to 20 eV, of 50 small closed-shell molecules with no metal (matched in order), G₀W₀ is off by a mean of 0.24 eV (1.6%) and at most 1.0 eV, which passes the limit of 3% that was set beforehand. On 58 measured first bands of closed shells, many with heavy atoms, G₀W₀ is off by a mean of 0.15 eV (1.3%) and at most 0.5 eV, which passes the limit of 3% that was set beforehand. Radicals' aren't checked.", "On 16 measured polarisabilities (of hydrides, halides, three metallocenes and OsO4), ωB97M-V is off by a mean of 0.31 Å³ (3.6%), which passes the limit of 6% that was set beforehand, as do its trends. It had no case like this one, so this counts as unchecked."], "vertical_ionisation_energy_eV": {"ωB97M-V": 9.36, "PBE0-D3(BJ)": 9.41, "r²SCAN-D4": 9.52, "B2GP-PLYP-D3(BJ)": 9.48, "CCSD(T)": 9.56}, "Hartree–Fock_orbitals_[binding_eV,kinetic_eV,electrons]": [[9.6, 14.7, 6, "moved to the ionisation energy"], [14.8, 10.9, 2], [24.2, 10.7, 2]], "BEB_cross_section_Å²": {"10 eV": 0.44, "12 eV": 1.85, "15 eV": 3.64, "20 eV": 5.95, "30 eV": 8.21, "50 eV": 9.15, "70 eV": 8.78, "100 eV": 7.86, "200 eV": 5.55, "500 eV": 2.98, "1000 eV": 1.74}, "its_peak": {"eV": 49, "Å²": 9.15}, "BEB_rate_coefficient_for_Maxwellian_electrons_m³_per_s": {"kT = 2 eV": {"value": 7.7e-16, "with_the_methods'_highest_and_lowest_ionisation_energies": [6.8e-16, 7.7e-16]}, "kT = 3 eV": {"value": 4.9e-15, "with_the_methods'_highest_and_lowest_ionisation_energies": [4.4e-15, 4.9e-15]}, "kT = 5 eV": {"value": 2.4e-14, "with_the_methods'_highest_and_lowest_ionisation_energies": [2.2e-14, 2.4e-14]}, "kT = 10 eV": {"value": 9.2e-14, "with_the_methods'_highest_and_lowest_ionisation_energies": [8.8e-14, 9.2e-14]}}, "on_G₀W₀'s_levels": {"G₀W₀_levels_[binding_eV,kinetic_eV,electrons,make-up]": [[9.5, 15.0, 6, "69% S 3p, 22% Sn 5p"], [14.1, 10.7, 2, "59% Sn 5s, 26% S 3p"], [20.4, 10.7, 2, "74% S 3s"]], "BEB_cross_section_Å²": {"10 eV": 0.305, "12 eV": 1.64, "15 eV": 3.44, "20 eV": 5.75, "30 eV": 8.19, "50 eV": 9.21, "70 eV": 8.85, "100 eV": 7.94, "200 eV": 5.61, "500 eV": 3.02, "1000 eV": 1.76}, "its_peak": {"eV": 50, "Å²": 9.21}, "BEB_rate_coefficient_for_Maxwellian_electrons_m³_per_s": {"kT = 2 eV": 6.9e-16, "kT = 3 eV": 4.5e-15, "kT = 5 eV": 2.3e-14, "kT = 10 eV": 9e-14}, "agreement": "Its first level, at 9.47 eV, is 1% above ωB97M-V's vertical ionisation energy without its spin–orbit shift. Its peak is 1% above that on Hartree–Fock's levels, and its rate at kT = 3 eV is 8% below theirs."}, "in_ωB97M-V": {"dipole_moment_D": 3.47, "mean_polarisability_Å³": 9.53}, "atoms_in_ωB97X-D3(BJ)_Å": "Sn 0.000 0.000 0.000; S -1.006 1.209 1.511", "run_times": ["ωB97X-D3(BJ) relaxations of a neutral species, with its vibrations, and its single points in four functionals and with spin–orbit coupling, and its ions at that structure, its Hartree–Fock orbitals and its dipole in small fields, in PySCF (2 atoms): 92 s on 4 vCPUs (AMD EPYC).", "ωB97X-D3(BJ) single points of a neutral and its cation, with the neutral's Hartree–Fock orbitals and G0W0 levels, in PySCF (2 atoms): 14 s on 4 vCPUs (Intel Xeon)."]}